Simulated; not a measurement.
{"formula": "CrRh9Pt2", "space_group": "P4/mmm", "property": "magnetic ordering temperature, exchange couplings and magnons", "method": {"name": "r²SCAN linear response, with a classical Monte Carlo", "program": "The DFT code and UppASD 6.0.2"}, "notes": ["The spins are turned slightly, with all the electrons free to relax, and the energy is mapped on E = −Σ J e·e over pairs of unit vectors, so a positive J favours parallel spins.", "The response is on a k-mesh of 486 points, with 132 empty bands and a smearing of 0.1 eV.", "The Curie–Weiss temperature is much rougher than an ordering temperature, and can have the wrong sign where couplings compete.", "A coupling's neighbours are the number of such pairs that an atom of its first site has, on average.", "An element's sites are numbered as they come in the structure.", "The values leave out spin–orbit coupling.", "The remaining notes are on the crystal's structure and ground state.", "r²SCAN puts the magnetic metals Cr, Fe and Co too low in energy beside many of their compounds, so one that has been made can seem unstable, most of all where that element is among its competing phases.", "r²SCAN can give a metal moments that are too large, or that the real one lacks, and can choose the wrong order."], "caution": "Some of these results are doubtful; see the notes after them.", "structure": {"cell": {"a": 3.813, "c": 11.484}, "sites": [["Cr", "1a", 0, 0, 0], ["Rh", "1c", 0.5, 0.5, 0], ["Rh", "2e", 0, 0.5, 0.5], ["Rh", "2h", 0.5, 0.5, 0.3303], ["Rh", "4i", 0, 0.5, 0.1619], ["Pt", "2g", 0, 0, 0.3343]], "relaxed_in": "r²SCAN", "starting_structure": "a calculated one from the Alexandria database"}, "values": {"curie_temperature_K": 422, "mean_field_temperature_K": 621, "curie_weiss_temperature_K": 621, "model_keeps_the_order": true, "magnon_bandwidth_meV": 198, "mean_spins_within_spheres_μB": {"Cr": 2.56}, "chief_couplings": [{"pair": "Cr–Cr", "distance_Å": 3.81, "neighbours": 4, "J_meV": 11.6}, {"pair": "Cr–Cr", "distance_Å": 5.39, "neighbours": 4, "J_meV": 24.5}, {"pair": "Cr–Cr", "distance_Å": 7.63, "neighbours": 4, "J_meV": 1.4}, {"pair": "Cr–Cr", "distance_Å": 8.53, "neighbours": 8, "J_meV": 1.1}, {"pair": "Cr–Cr", "distance_Å": 11.48, "neighbours": 2, "J_meV": 2.1}]}, "ground_state": {"method": "r²SCAN", "program": "dft", "energy_above_hull_meV_per_atom": 34, "magnetic_order": "ferromagnetic", "kind_of_order_is_decided_in_this_method": false}, "notes_on_the_results": {"notes": ["In this calculation it is a metal. The moments on Rh1 (0.32 μB), Rh2 (0.14 μB), Rh3 (0.24 μB), Rh4 (0.32 μB) and Pt (0.13 μB) count as induced, and not as spins.", "All of one atom's couplings add up to: Cr +161 meV. The model fades them out between 7 and 14 Å, and each sum is of the faded ones, though the chief couplings are given whole.", "In the model this order is stable against every small turn, so no spiral, canting or other order lies lower.", "In one direction its order has next to no stiffness, since its layers or chains are hardly coupled or since couplings cancel, and a lone layer or chain of such spins never quite orders. So the Monte Carlo's figure is only an estimate: the temperature at which the order spreads across the finite sample that was simulated, or across one of its layers. Whether and where the real crystal orders would depend on its anisotropy and on quantum fluctuations, which are left out. In at least one direction its spins are joined only by pairs over 10.5 Å apart, whose couplings the model mostly or wholly fades out, so the metal's own may be stronger.", "The magnons are from linear spin-wave theory without anisotropy, and the stiffness D of ħω = Dq² is 8840 meV Å², the geometric mean of three principal values that run from 1900 to 19000. That is an exchange stiffness A of 2.5 pJ/m. The stiffness is for the crystal's own net moment, which is 0.05 times the sum of the model's spins. With the two so far apart, neither stiffness is given as a value. The higher magnons would be broadened by the electrons' spin flips.", "The remaining notes are on the crystal's structure and ground state.", "The magnetic order is undecided, since the lowest states are too close to rank with confidence."]}, "run_times": {"this_property": ["r²SCAN single point (12 atoms, 100 k-points, spin-polarised, light settings): 20 s on 4 vCPUs (AMD EPYC).", "r²SCAN single point with exchange couplings (12 atoms, 486 k-points, spin-polarised): 8.6 min on 16 vCPUs (AMD EPYC).", "UppASD, classical Heisenberg Monte Carlo temperature scan with the model's ground state and spin waves (1 spin and 35 couplings per cell, supercells of some thousands of spins): 29 s on 16 vCPUs (AMD EPYC).", "Together these used 2.4 vCPU-hours."]}}